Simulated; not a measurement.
{"formula": "C10H10Cl2CuN2", "space_group": "P2_1/c", "property": "orbital make-up of the electronic states", "method": {"name": "r²SCAN+rVV10, with Löwdin's projections of the states", "program": "our DFT code", "known_error": "In our tests on 61 crystals, our DFT code and VASP agreed within 0.05 eV on a centre and 1 point on a share nine times in ten, but another choice of orbitals often changes a share by 10 to 60% of itself, and typically moves a centre by 0.1 eV, or by 0.3 for an early metal's d and 0.7 for a metal's p."}, "notes": ["Our DFT code projects the states on free atoms' orbitals, made orthogonal by Löwdin's method, and our own script averages over energy, so counts and shares are approximate.", "A shell's centre is the mean energy of the middle 80% of its filled states, over all its element's atoms, and its marks are the means around their 10% and 90% points. Its count includes its share of the bonds, so a formally empty shell has one too.", "Energies are from the valence-band top, and states are counted down to −12 eV. A shell may have gaps between its marks, so its centre is a mean and needn't be a level. Weight in a distant band can pull a mark far out, and the centre too.", "The shares of the highest filled and the lowest empty state are means over any states that are degenerate with them. Those within 0.3 eV can differ, since a flatter band nearby can outweigh that state.", "The rest of the states lies in shells that aren't named, such as most elements' outer s, or in no orbital, as between the atoms. Most metals' empty p shells aren't projected on, so their neighbours' counts and shares take in part of that weight.", "The remaining notes are on the crystal's structure and ground state.", "r²SCAN binds monovalent Cu in halides too weakly against divalent Cu and the metal, by 0.3 to 0.5 eV for each Cu atom in our tests against measurement. So it makes the real CuCl, CuBr and CuI unstable, and halides with less Cu too stable.", "Without a U, the gap in r²SCAN+rVV10 of a compound with moments on an open d shell can be several times too narrow.", "r²SCAN+rVV10 can choose the wrong magnetic order, or give one to a crystal that really has none."], "caution": "Some of these results are doubtful; see the notes after them.", "structure": {"cell": {"a": 3.738, "b": 8.433, "c": 17.158, "beta": 101.01}, "sites": [["N", "4e", 0.0672, 0.1713, 0.0814], ["H", "4e", 0.1231, 0.0561, 0.3968], ["H", "4e", 0.1615, 0.0082, 0.7439], ["H", "4e", 0.1734, 0.6603, 0.9982], ["H", "4e", 0.3091, 0.0155, 0.1672], ["H", "4e", 0.3921, 0.2183, 0.2766], ["Cu", "2a", 0, 0, 0], ["C", "4e", 0.0206, 0.5618, 0.88], ["C", "4e", 0.0495, 0.6806, 0.9367], ["C", "4e", 0.1391, 0.0975, 0.6979], ["C", "4e", 0.2226, 0.1372, 0.1565], ["C", "4e", 0.2663, 0.2502, 0.7163], ["Cl", "4e", 0.3139, 0.1477, 0.9219]], "relaxed_in": "r²SCAN+rVV10", "starting_structure": "a measured one from the Crystallography Open Database"}, "values": {"filled_shells": {"N 2p": {"electrons_per_atom": 3.6, "centre_eV": -5.37, "lower_mark_eV": -10.6, "upper_mark_eV": -2.1}, "H 1s": {"electrons_per_atom": 0.7, "centre_eV": -6.48, "lower_mark_eV": -10.7, "upper_mark_eV": -3.7}, "Cu 3d": {"electrons_per_atom": 9.3, "centre_eV": -2.12, "lower_mark_eV": -3.9, "upper_mark_eV": -0.6}, "C 2p": {"electrons_per_atom": 2.9, "centre_eV": -5.47, "lower_mark_eV": -10.4, "upper_mark_eV": -1.9}, "Cl 3p": {"electrons_per_atom": 5.6, "centre_eV": -1.81, "lower_mark_eV": -3.6, "upper_mark_eV": -0.6}}, "shares_within_0.3_eV_of_the_valence_band_top_percent": {"Cl 3p": 42, "Cu 3d": 34, "N 2p": 13, "C 2p": 3, "H 1s": 2, "the rest": 6}, "shares_within_0.3_eV_of_the_conduction_band_bottom_percent": {"Cu 3d": 54, "Cl 3p": 23, "N 2p": 12, "C 2p": 2, "H 1s": 2, "the rest": 7}, "shares_of_the_highest_filled_state_percent": {"Cl 3p": 46, "Cu 3d": 27, "N 2p": 15, "C 2p": 4, "H 1s": 1, "the rest": 6}, "shares_of_the_lowest_empty_state_percent": {"Cu 3d": 54, "Cl 3p": 24, "N 2p": 11, "C 2p": 2, "H 1s": 2, "the rest": 8}}, "ground_state": {"method": "r²SCAN+rVV10", "program": "our DFT code", "energy_above_hull_meV_per_atom": 238, "magnetic_order": "antiferromagnetic"}, "notes_on_the_results": {"notes": ["What a shell has below the lowest energy that is counted, as in the 2s bands of N, O and F, is left out, so its count can be short. That limit may run through a band here, so the marks and centres of N 2p, H 1s and C 2p may depend on it."]}, "run_times": {"this_property": ["Our DFT code, r²SCAN+rVV10 single point with density of states (100 atoms, 48 k-points, 256-point k-mesh for the density of states, spin-polarised): 10 min on 16 vCPUs (AMD EPYC)."]}}